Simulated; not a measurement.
{"formula": "RbPdHCl6", "space_group": "P-1", "property": "spin–orbit splittings at the band edges", "method": {"name": "r²SCAN with spin–orbit coupling", "program": "dft", "known_error": "In our tests on 11 semiconductors with no atom heavier than tellurium, r²SCAN's split-off energies were typically 5% under the measured ones (in Carrier and Wei, arXiv:cond-mat/0403409), while its gaps are usually too narrow, and its spin splittings have had only one test against measurement (Sakano et al., arXiv:1205.3005)."}, "notes": ["The bands, and so the gap, were made self-consistent with spin–orbit coupling, with no atom moved.", "The crystal has an inversion, which with time reversal keeps every level twofold, so no band's spins are split.", "Coordinates of k are in the reciprocal axes of the conventional cell.", "The remaining notes are on the crystal's structure and ground state.", "In our tests on compounds of Rh, Ir, Pd, Pt or Au with oxygen or a halogen, the gap in r²SCAN+rVV10 was typically 30 to 50% narrower than HSE06's, which may itself be too wide."], "values": {"r²SCAN_gap_without_the_coupling_eV": 1.14, "r²SCAN_gap_with_the_coupling_eV": 1.14, "valence_top_at": "near k = (−0.25, 0.25, 0.5)", "conduction_bottom_at": "zone-boundary point k = (0.5, −0.5, 0)", "valence_spin_splitting_meV": 0, "valence_spin_splitting_coefficient_α_eV_Å": 0, "conduction_spin_splitting_meV": 0, "conduction_spin_splitting_coefficient_α_eV_Å": 0}, "structure": {"cell": {"a": 5.928, "b": 6.103, "c": 7.538, "alpha": 104.39, "beta": 107.94, "gamma": 109.17}, "sites": [["Rb", "1a", 0, 0, 0], ["Pd", "1g", 0, 0.5, 0.5], ["H", "1h", 0.5, 0.5, 0.5], ["Cl", "2i", 0.082, 0.5934, 0.2381], ["Cl", "2i", 0.2793, 0.3041, 0.5264], ["Cl", "2i", 0.3546, 0.8787, 0.7397]], "relaxed_in": "r²SCAN+rVV10", "starting_structure": "a calculated one from the Alexandria database"}, "ground_state": {"method": "r²SCAN+rVV10", "program": "dft", "energy_above_hull_meV_per_atom": 58, "magnetic_order": "none"}, "notes_on_the_results": {"notes": ["Without the coupling, neither edge is a threefold level that lies clear of the other bands, so no split-off energy is given."]}, "run_times": {"this_property": ["r²SCAN single point (9 atoms, 48 k-points): 11 s on 4 vCPUs (Intel Xeon).", "r²SCAN single point (9 atoms, 210 k-points): 13 s on 16 vCPUs (Intel Xeon).", "r²SCAN single point with band energies, 2 runs (9 atoms, 48 k-points): 11 s (bands at 181 k-points) and 11 s (bands at 91 k-points) on 16 vCPUs (Intel Xeon).", "r²SCAN single point with band energies (9 atoms, 48 k-points, bands at 15 k-points): 16 s on 4 vCPUs (Intel Xeon).", "r²SCAN+SOC single point with band energies (9 atoms, 48 k-points, with a search for the band edges over many further k-points): 10 s on 16 vCPUs (Intel Xeon).", "Together these used 14 vCPU-minutes."]}}